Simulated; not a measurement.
{"formula": "Cs3Tl2NpSe6", "space_group": "C2/m", "property": "relaxed structure and formation energy", "method": {"name": "r²SCAN+rVV10", "program": "dft", "known_error": "On compounds of Pa to Cm in our tests, with or without rVV10, it missed over 50 measured formation enthalpies by 0.07 to 0.08 eV per atom and 147 volumes by 2.2% on average."}, "notes": ["A learned potential took the relaxation's first steps, and DFT finished it. No distortion of lower symmetry was looked for, except any that an order of spins or orbitals brings, so the crystal may be unstable against one.", "The values with spin–orbit coupling rest on a further run, with no atom moved and the spins started along c. All the others leave it out. With Pa to Cm we haven't tested the coupling's effect on the formation energy against measurement, and it can differ much between functionals and between programs.", "The hull is built from a list of measured and predicted phases of these elements, in the same method. Most of those were relaxed by a learned potential and then loosely by DFT, which in a few left the potential's cell as it was.", "In our tests the cohesive energies of Th to Cm missed by up to 1 eV per atom.", "Without spin–orbit coupling, which lowers free atoms of Tl, Pb, Bi and Po, the cohesive energy is too high.", "The states at the Fermi level are averaged over about 0.1 eV.", "A label such as Cs1 counts that element's sites, in the structure's order.", "The formation energy is relative to bcc Cs, hcp Tl, α-Np and trigonal Se.", "Our list of phases has no other structure of this formula, so none was compared.", "A partly filled 5f shell has several states in r²SCAN, and a calculation can end in one that is up to 0.1 eV per atom above the lowest, with another gap and another ranking of the magnetic orders.", "The moments on neptunium are the spins alone, without the orbital moment, which opposes the spin and is usually as large or larger. The real moments on neptunium, and their order, may be quite different, or they may vanish.", "Neptunium has no stable isotope, so this crystal is radioactive.", "r²SCAN puts the filled 5f levels of neptunium too high and the empty ones too low, which can close a gap, and then makes its magnetic order unreliable.", "r²SCAN+rVV10 can give a metal moments that are too large, or that the real one lacks, and can choose the wrong order."], "caution": "Some of these results are doubtful; see the notes after them.", "structure": {"cell": {"a": 7.397, "b": 12.847, "c": 8.649, "beta": 106.22}, "sites": [["Cs", "2a", 0, 0, 0], ["Cs", "4g", 0, 0.3251, 0], ["Tl", "4h", 0, 0.1647, 0.5], ["Np", "2d", 0, 0.5, 0.5], ["Se", "4i", 0.2468, 0, 0.6937], ["Se", "8j", 0.2231, 0.3401, 0.6874]], "relaxed_in": "r²SCAN+rVV10", "before_relaxation": {"source": "a calculated one from the Alexandria database", "space_group": "C2/m", "cell": {"a": 8.049, "b": 13.769, "c": 8.356, "beta": 108.12}, "sites": [["Cs", "2a", 0, 0, 0], ["Cs", "4g", 0, 0.3179, 0], ["Tl", "4h", 0, 0.1641, 0.5], ["Np", "2d", 0, 0.5, 0.5], ["Se", "4i", 0.2919, 0, 0.6944], ["Se", "8j", 0.2008, 0.3606, 0.6856]]}}, "values": {"formation_energy_eV_per_atom": -1.069, "energy_above_hull_meV_per_atom": 93, "cohesive_energy_eV_per_atom": 3.42, "band_gap_eV": 0.0, "states_at_fermi_level_per_eV_per_atom": 0.43, "unenhanced_sommerfeld_coefficient_mJ_per_K2_per_mol_of_atoms": 1.01, "density_g_per_cm3": 6.39, "volume_Å3_per_atom": 32.89, "magnetic_order": "ferromagnetic", "kind_of_order_is_decided_in_this_method": false, "net_moment_μB_per_formula_unit": 3.36, "formation_energy_with_spin_orbit_eV_per_atom": -1.054, "band_gap_with_spin_orbit_eV": 0.0, "states_at_fermi_level_with_spin_orbit_per_eV_per_atom": 0.43, "dimensions_of_bonding": 3, "is_polar": false, "nearest_neighbours_Å": {"Np–Se": 2.84, "Tl–Se": 2.95, "Cs–Se": 3.54}, "neighbours": {"Cs1": "6 Se (4 at 3.55 and 2 at 3.61 Å)", "Cs2": "6 Se (2 at 3.54, 2 at 3.58 and 2 at 3.59 Å)", "Tl": "6 Se (2 at 2.95, 2 at 2.98 and 2 at 2.99 Å) [TlSe₆ octahedron, angles 82 to 95°]", "Np": "6 Se at 2.84 Å [NpSe₆ octahedron]", "Se1": "1 Np at 2.84 Å, 2 Tl at 2.98 Å and 3 Cs (2 at 3.58 and 1 at 3.61 Å)", "Se2": "1 Np at 2.84 Å, 2 Tl at 2.95 and 2.99 Å and 3 Cs (1 at 3.54, 1 at 3.55 and 1 at 3.59 Å)"}, "lowest_mixture_of_other_formulas": [{"formula": "CsTlSe2", "space_group": "C2/c", "share_of_atoms": 0.667, "formation_energy_eV_per_atom": -0.842, "structure_is_from": "OQMD"}, {"formula": "CsNpSe2", "space_group": "P6_3/mmc", "share_of_atoms": 0.333, "formation_energy_eV_per_atom": -1.803, "structure_is_from": "Alexandria"}], "energy_above_that_mixture_meV_per_atom": 93}, "notes_on_the_results": {"notes": ["Through its 6 Se, Tl shares edges with 3 Tl and 3 Np. Through its 6 Se, Np shares edges with 6 Tl. That count leaves out Cs.", "The magnetic order is undecided, since an order that lay near or below parallel spins in rougher runs has no final run on this structure."]}, "run_times": {"relaxation_and_ground_state": ["The learned potential PET-OMat, first guess at the structure, which DFT may not use (12 atoms): 9 s on 4 vCPUs (Intel Xeon).", "r²SCAN+rVV10 single point (12 atoms, 3×3×3 k-mesh, spin-polarised): 7.9 min on 4 vCPUs (Intel Xeon).", "r²SCAN+rVV10 single point, 27 runs (spin-polarised): from 38 s (12 atoms, 96 k-points, light settings) to 17 min (24 atoms, 42 k-points, light settings) on 16 vCPUs (Intel Xeon), summing to 1.7 h.", "r²SCAN+rVV10 single point, 4 runs (spin-polarised): from 12 min (12 atoms, 245 k-points) to 51 min (24 atoms, 120 k-points) on 32 vCPUs (Intel Xeon), summing to 97 min.", "r²SCAN+rVV10 relaxation, 4 runs (spin-polarised): from 6.5 min (24 atoms, 54 k-points, 5 steps) to 19 min (24 atoms, 120 k-points, 4 steps) on 16 vCPUs (Intel Xeon), summing to 48 min.", "r²SCAN+rVV10 single point, with its SCF unconverged, 4 runs (spin-polarised): from 11 min to 33 min (both of those: 24 atoms, 120 k-points) on 16 vCPUs (Intel Xeon), summing to 72 min.", "r²SCAN+rVV10 single point with band energies, with its SCF unconverged (12 atoms, 245 k-points, bands at 347 k-points, spin-polarised): 12 min on 16 vCPUs (Intel Xeon).", "r²SCAN+rVV10 single point with band energies (12 atoms, 245 k-points, bands at 347 k-points, spin-polarised): 11 min on 32 vCPUs (Intel Xeon).", "r²SCAN+rVV10 single point with density of states (12 atoms, 48 k-points, 384-point k-mesh for the density of states, spin-polarised): 7.0 min on 16 vCPUs (Intel Xeon).", "r²SCAN+rVV10+SOC single point with density of states (12 atoms, 48 k-points, 384-point k-mesh for the density of states): 14 min on 16 vCPUs (Intel Xeon).", "Together these used 127 vCPU-hours."]}}